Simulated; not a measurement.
{"formula": "ZnMnAl4Se8", "space_group": "P-4", "property": "electric field gradients and quadrupole couplings", "method": {"name": "r²SCAN+rVV10", "program": "dft", "known_error": "In our tests on 74 crystals, none a known magnet or with a U, 83 quadrupole couplings lay typically 10% from the measured ones, but small ones can be far off, and in four salts with nearly degenerate d orbitals Fe's Mössbauer splittings were mostly 1.6 to 3 times too large."}, "notes": ["The gradients are for atoms at rest. Vzz is the tensor's principal value of largest size. A coupling is the size of eQVzz/h, for the isotope's tabulated quadrupole moment Q (Stone, IAEA, INDC(NDS)-0833, 2021). A site's number counts its element's sites in the structure's order.", "The gradients are those of the magnetic state, whose order, uneven filling of the orbitals or slight distortion can give a site a gradient or an asymmetry that the structure's symmetry forbids. Where it makes a site's atoms differ, the largest is given. An NQR line leaves out the hyperfine field of that order, which would split it.", "The remaining notes are on the crystal's structure and ground state.", "Without a U, the gap in r²SCAN+rVV10 of a compound with moments on an open d shell can be several times too narrow.", "r²SCAN+rVV10 can choose the wrong magnetic order, or give one to a crystal that really has none."], "structure": {"cell": {"a": 5.595, "c": 10.819}, "sites": [["Zn", "1a", 0, 0, 0], ["Mn", "1d", 0.5, 0.5, 0.5], ["Al", "1b", 0, 0, 0.5], ["Al", "1c", 0.5, 0.5, 0], ["Al", "2g", 0, 0.5, 0.2479], ["Se", "4h", 0.2334, 0.2468, 0.6348], ["Se", "4h", 0.2481, 0.7372, 0.8689]], "relaxed_in": "r²SCAN+rVV10", "starting_structure": "a calculated one, made by putting other elements into a structure from the Materials Project or the Crystallography Open Database and relaxing it with the learned potential PET-OMat"}, "values": {"sites": {"Zn": {"Vzz_1e21_V_per_m2": 0.97, "asymmetry": 0.0, "isotope": "67Zn", "quadrupole_coupling_size_MHz": 2.87, "highest_NQR_line_MHz": 0.862}, "Mn": {"Vzz_1e21_V_per_m2": 0.83, "asymmetry": 0.01, "isotope": "55Mn", "quadrupole_coupling_size_MHz": 6.6, "highest_NQR_line_MHz": 1.98}, "Al1": {"Vzz_1e21_V_per_m2": -0.38, "asymmetry": 0.01, "Vzz_axis": "along c", "isotope": "27Al", "quadrupole_coupling_size_MHz": 1.35, "highest_NQR_line_MHz": 0.406}, "Al2": {"Vzz_1e21_V_per_m2": 0.049, "asymmetry": 0.01, "Vzz_axis": "along c", "isotope": "27Al", "quadrupole_coupling_size_MHz": 0.175, "highest_NQR_line_MHz": 0.052}, "Al3": {"Vzz_1e21_V_per_m2": -0.21, "asymmetry": 0.15, "Vzz_axis": "at right angles to c", "isotope": "27Al", "quadrupole_coupling_size_MHz": 0.729, "highest_NQR_line_MHz": 0.218}, "Se1": {"Vzz_1e21_V_per_m2": -13.7, "asymmetry": 0.76}, "Se2": {"Vzz_1e21_V_per_m2": -15.2, "asymmetry": 0.2}}}, "ground_state": {"method": "r²SCAN+rVV10", "program": "dft", "energy_above_hull_meV_per_atom": 1, "magnetic_order": "antiferromagnetic"}, "notes_on_the_results": {"notes": ["By Löwdin's projections, Al1's p orbital along the axis of Vzz holds 0.55 electrons, and the two across it 0.56 each on average; Al2's p orbital along the axis of Vzz holds 0.54 electrons, and the two across it 0.56 each on average; Al3's p orbital along the axis of Vzz holds 0.56 electrons, and the two across it 0.56 each on average. These counts move charge from anions to cations, so they compare only between sites with like neighbours, and to about 0.03 electron. In our tests an imbalance of under 0.2 electron followed the gradient poorly."]}, "run_times": {"this_property": ["r²SCAN+rVV10 single point with electric field gradients (28 atoms, 64 k-points, spin-polarised): 1.7 min on 16 vCPUs (AMD EPYC).", "r²SCAN+rVV10 single point (28 atoms, 64 k-points, spin-polarised): 2.0 min on 16 vCPUs (AMD EPYC).", "Together these used 59 vCPU-minutes."]}}